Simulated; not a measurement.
{"formula": "BaSr(CN2)Br2", "space_group": "Cm", "property": "relaxed structure and formation energy", "method": {"name": "r²SCAN", "program": "dft", "known_error": "On compounds other than oxides and halides in our tests, it missed measured formation enthalpies by 0.06 eV per atom and volumes by 1.6% on average. Its competing phases and elements may have used any of our builds. Put on one zero, their energies agreed within 0.13 meV per atom in nine of ten, but about one magnetic run in fifty ended in another state."}, "notes": ["A learned potential took the relaxation's first steps, and DFT finished it. No distortion of lower symmetry was looked for, except any that an order of spins or orbitals brings, so the crystal may be unstable against one.", "The hull is built from a list of measured and predicted phases of these elements, in the same method. Most of those were relaxed by a learned potential and then loosely by DFT, which in a few left the potential's cell as it was.", "A label such as N1 counts that element's sites, in the structure's order.", "Our list of phases has no other structure of this formula, so none was compared.", "The gap in r²SCAN is typically 20 to 30% too narrow, by our tests."], "structure": {"cell": {"a": 10.132, "b": 4.509, "c": 7.705, "beta": 96.75}, "sites": [["Ba", "2a", 0, 0, 0], ["Sr", "2a", 0.358, 0, 0.5714], ["C", "2a", 0.675, 0, 0.773], ["N", "2a", 0.5624, 0, 0.8185], ["N", "2a", 0.7875, 0, 0.7274], ["Br", "2a", 0.0473, 0, 0.4477], ["Br", "2a", 0.3108, 0, 0.1495]], "relaxed_in": "r²SCAN", "before_relaxation": {"source": "a calculated one from the Open Quantum Materials Database", "space_group": "Cm", "cell": {"a": 10.201, "b": 4.473, "c": 7.72, "beta": 97.02}, "sites": [["Ba", "2a", 0, 0, 0], ["Sr", "2a", 0.3604, 0, 0.5664], ["C", "2a", 0.6773, 0, 0.7691], ["N", "2a", 0.5651, 0, 0.8151], ["N", "2a", 0.7897, 0, 0.7225], ["Br", "2a", 0.049, 0, 0.4381], ["Br", "2a", 0.3086, 0, 0.1435]]}}, "values": {"formation_energy_eV_per_atom": -1.637, "energy_above_hull_meV_per_atom": 16, "cohesive_energy_eV_per_atom": 5.02, "band_gap_eV": 4.39, "gap_is_direct": false, "least_direct_gap_eV": 4.64, "density_g_per_cm3": 4.04, "volume_Å3_per_atom": 24.97, "magnetic_order": "none", "dimensions_of_bonding": 3, "is_polar": true, "nearest_neighbours_Å": {"C–N": 1.23, "Sr–N": 2.64, "Ba–N": 2.77, "Sr–Br": 3.18, "Ba–Br": 3.22}, "neighbours": {"Ba": "3 N (2 at 2.77 and 1 at 2.83 Å) and 4 Br (1 at 3.22, 2 at 3.26 and 1 at 3.43 Å)", "Sr": "3 N (1 at 2.64 and 2 at 2.69 Å) and 4 Br (3 at 3.18 and 1 at 3.23 Å)", "C": "2 N at 1.23 Å (180° apart)", "N1": "1 C at 1.23 Å, 1 Sr at 2.64 Å and 2 Ba at 2.77 Å", "N2": "1 C at 1.23 Å, 2 Sr at 2.69 Å and 1 Ba at 2.83 Å", "Br1": "3 Sr at 3.18 Å and 1 Ba at 3.43 Å", "Br2": "3 Ba (1 at 3.22 and 2 at 3.26 Å) and 1 Sr at 3.23 Å"}, "shortest_distances_of_other_pairs_Å": {"Sr–C": 3.4, "Ba–C": 3.47}, "lowest_mixture_of_other_formulas": [{"formula": "SrCN2", "space_group": "Pnma", "share_of_atoms": 0.571, "formation_energy_eV_per_atom": -0.982, "structure_is_from": "the Materials Project"}, {"formula": "BaBr2", "space_group": "Pnma", "share_of_atoms": 0.429, "formation_energy_eV_per_atom": -2.547, "structure_is_from": "the Materials Project"}], "energy_above_that_mixture_meV_per_atom": 16}, "notes_on_the_results": {"notes": ["Through its 3 N and 4 Br, Ba shares edges with 2 Ba and 5 Sr, and corners with 4 Ba. Through its 3 N and 4 Br, Sr shares edges with 5 Ba and 2 Sr, and corners with 4 Sr. That count leaves out C.", "The formation energy is relative to bcc Ba, fcc Sr (ferromagnetic in r²SCAN, unlike the real metal; the moments lower that metal by about 8 meV per Sr atom), graphite, N₂ molecules and solid Br₂.", "No moments survive from a start with parallel spins.", "The band gap is indirect, from the zone-boundary point k = (1, 0, −0.5) to Γ. The least direct gap lies at the zone-boundary point k = (1, 0, 0). Here k is in the reciprocal axes of the conventional cell."]}, "run_times": {"relaxation_and_ground_state": ["The learned potential PET-MAD, first guess at the structure, which DFT may not use (7 atoms): 9 s on 4 vCPUs (AMD EPYC).", "r²SCAN single point, 2 runs (7 atoms): 11 s (60 k-points, spin-polarised) and 16 s (240 k-points) on 4 vCPUs (Intel Xeon).", "r²SCAN relaxation (7 atoms, 60 k-points, 5 steps): 24 s on 4 vCPUs (Intel Xeon).", "r²SCAN single point with band energies, 2 runs (7 atoms, 60 k-points): 7 s (bands at 15 k-points) and 21 s (bands at 110 k-points) on 4 vCPUs (Intel Xeon).", "Together these used 5.9 vCPU-minutes."]}}